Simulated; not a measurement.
{"formula": "AgAlSeS", "space_group": "Cc", "property": "point defect", "of": {"defect": "Se on Al's site"}, "method": {"name": "r²SCAN supercell at one k-point, searched from several starting structures in PBEsol, corrected for its size, and set against HSE06's band edges", "program": "VASP 6.6.1, with our DFT code for the band edges and the permittivity, and pydefect 0.10.1 for the correction", "known_error": "This sort of defect wasn't checked systematically, but donors' levels deeper than 0.1 eV were 0.4 eV from measured ones on average, and anion vacancies' 0.6 eV; formation energies were 0.5 eV off for Schottky and Frenkel pairs, nearly all in halides, and a like calculation of neutral oxygen vacancies was 0.8 eV off."}, "notes": ["Charges from +3 to −3 were calculated, in a supercell of 48 atoms whose images lie 10.7 Å apart. There, at one mean-value k-point, away from Γ, VASP relaxed 29 defect structures with PBEsol, and then, with r²SCAN, the best at each charge that the defect held. A relaxation stops, often at its first step in the second functional, once it is predicted to gain under 4 meV more in the first or 8 meV in the second, and that gain is counted. One that runs out of steps may have up to 50 meV left. The size correction (after Kumagai and Oba) uses a static permittivity of 7.8 to 8.3 by axis.", "Only the nearest neighbours are listed, so longer bonds may be left out.", "The remaining notes are on the crystal's structure and ground state.", "r²SCAN puts Cu's and Ag's filled d levels too high, so such a compound's gap is typically 0.6 to 1.1 eV too narrow, and can close."], "caution": "Some of these results are doubtful; see the notes after them.", "structure": {"cell": {"a": 8.291, "b": 8.303, "c": 6.677, "beta": 127.36}, "sites": [["Ag", "4a", 0, 0.1414, 0], ["Al", "4a", 0.016, 0.3799, 0.5011], ["Se", "4a", 0.1545, 0.1399, 0.747], ["S", "4a", 0.1173, 0.4013, 0.2543]], "relaxed_in": "r²SCAN", "starting_structure": "a calculated one, made by putting other elements into a structure from the Materials Project or the Crystallography Open Database and relaxing it with the learned potential PET-OMat"}, "values": {"stable_charges": null, "transition_levels": null, "formation_energy_with_fermi_level_at_valence_band_top_eV": null, "formation_energy_with_fermi_level_in_mid_gap_eV": null}, "ground_state": {"method": "r²SCAN", "program": "our DFT code", "energy_above_hull_meV_per_atom": 4, "magnetic_order": "none"}, "notes_on_the_results": {"notes": ["The band edges are HSE06's, by our DFT code, 2.7 eV apart. Aligned by the mean electrostatic potential, HSE06's valence-band top lies 0.47 eV below r²SCAN's, and its conduction-band bottom 0.11 eV above r²SCAN's, whose gap is 2.10 eV with the supercell's settings. Unless it is said below, a deep level stays put while those edges move, so its depth changes by that edge's shift.", "The defect's levels aren't settled, since at a charge of −3 the whole cell rearranged. Started from the same rearrangement, the perfect supercell gains nothing that matters in PBEsol, so the rearrangement is the defect's own, and reaches too far for this cell.", "The study goes on without counting those runs of the defect, so none of the numbers below is settled. That leaves no calculated state at a charge of −3, though one there may be stable. It may lie far lower, so any formation energy below may be far too high, and any charge beyond those that were calculated is a guess. As the Fermi level rises through the gap, the defect's charge goes from +1 to 0, then −1, then −2. (+1/0) lies 0.84 eV above the valence-band top and 1.84 eV below the conduction-band bottom. (0/−1) lies 1.30 eV above the valence-band top and 1.38 eV below the conduction-band bottom. (−1/−2) lies 2.44 eV above the valence-band top and 0.24 eV below the conduction-band bottom.", "At a charge of +1, it has 2 S at 2.46 to 2.51 Å and 2 Se at 2.55 Å, where Al had 2 S at 2.27 Å and 2 Se at 2.39 Å. At a charge of 0, with one unpaired electron and 58% of the atoms' spin on one Se and one S, it has 2 Se at 2.49 to 2.55 Å and 1 S at 2.50 Å, where Al had 2 S at 2.27 Å and 2 Se at 2.39 Å (of which 1 S is now 3.04 Å away), and lies 0.8 Å off the site. At a charge of −1, it has 2 Se at 2.48 to 2.58 Å and 1 S at 2.53 Å, where Al had 2 S at 2.27 Å and 2 Se at 2.39 Å (of which 1 S is now 3.28 Å away), and lies 1.0 Å off the site. At a charge of −2, with one unpaired electron and 49% of the atoms' spin on one Se, it has 1 S at 2.49 Å, 2 Se at 2.59 to 3.01 Å and 2 Ag at 2.82 to 2.89 Å, where Al had 2 S at 2.27 Å and 2 Se at 2.39 Å (of which 1 S is now 3.32 Å away), and lies 1.3 Å off the site, and one S atom has moved 1.0 Å away from the defect's site.", "Formation energy, not settled: 2.16 eV with the Fermi level in mid-gap (1.36 eV at the valence-band top and 0.58 eV at the conduction-band bottom), under the conditions of growth that favour the defect most, with chemical potentials, counted from the elements at 0 K, of 0.00 eV for Se and −2.70 eV for Al, in equilibrium with elemental Se, solid AgAlSe₂ from the Materials Project and solid AgSe₂ (structure by analogy). Under the conditions that favour it least, it costs 1.95 eV more. These energies put the crystal 4 meV per atom above its competing phases of other formulas, which is within the functional's error, so it is taken as level with them, which narrows the chemical potentials' range or fixes them.", "At a charge of 0 the defect can capture an electron from the conduction-band bottom, which frees 1.38 eV. Its luminescence isn't settled, since its levels aren't, so these numbers are only for information. The atoms then move, by 6.2 amu^½ Å in mass-weighted distance, and give 0.31 eV to phonons, so the emission peaks at 1.07 eV. Of that relaxation, 0.09 eV is the correction for the cell's size, mostly for the ions' polarisation beyond it. The motion and its forces are only those within the cell. By the forces that set off that motion, the phonons' mean energy is 28 meV, and so the Huang–Rhys factor is 11. That makes the band 0.22 eV wide at half its height in the cold, and 0.31 eV at 300 K. The two states' parabolas cross 0.92 eV up, which is the classical barrier to capture without light. Any error in HSE06's gap passes into these energies.", "At a charge of −2 at least one starting structure didn't settle, or rearranged the whole cell, and is left out. That near the conduction-band bottom, and at so high a charge, (−1/−2) may not lie in the gap at all, given the error of the correction for the cell's size.", "These further numbers aren't settled. A state at a charge of −3 isn't counted, since the whole cell rearranged. If it is counted, then by r²SCAN's own states, at +1, 0, −1, −2 and −3, (−1/−3) lies 0.36 eV below the conduction-band bottom."]}, "run_times": {"this_property": ["Our DFT code, r²SCAN single point (8 atoms, 60 k-points): 10 s on 4 vCPUs (AMD EPYC).", "Our DFT code, HSE06 single point with band energies (8 atoms, 60 k-points, bands at 3 k-points): 54 s on 16 vCPUs (AMD EPYC).", "Our DFT code, r²SCAN single point with band energies (8 atoms, 5×5×5 k-mesh, bands at 4 k-points): 14 s on 4 vCPUs (AMD EPYC).", "Our DFT code, r²SCAN DFPT Γ-point phonons, permittivity and Born charges with their ground state (8 atoms, 80 k-points, further k-points of its own for the field's response): 42 s on 16 vCPUs (AMD EPYC).", "pydefect, finite-size charge corrections, 38 runs: 2 to 4 s each on 4 vCPUs (AMD EPYC), summing to 1.7 min.", "Its runs, timed or not, include those on the perfect crystal, and any on an element, but not those behind its hull of competing phases."]}}